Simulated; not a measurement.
{"reaction": "Ni(C2H4)(CO)3 → Ni(CO)3 + C2H4", "what": "Loss of C2H4 from tricarbonyl(ethylene)nickel as a neutral molecule, in the gas", "ligands": {"C2H4": "ethylene", "CO": "carbonyl"}, "about": "Each species is calculated as one uncharged molecule in vacuum, in its lowest form found, whatever its form in a real solid, liquid or vapour. Molecules are chosen to fill series, and some have never been made.", "series": ["Loss of L from Ni(CO)3L as a neutral molecule, in the gas"], "method": {"program": "The DFT code, in Gaussian basis sets, with all electrons and scalar relativity (X2C).", "structures": "Shapes, conformers and spins were searched with the learned potential OrbMol-v2. The lowest few of each spin were then relaxed in PBE0-D3(BJ), which also gave the harmonic vibrations. That used x2c-TZVPPall on C and H, and the energies' basis on other atoms.", "energies": "Single points on those structures, each with a search for lower electronic states, in x2c-TZVPPall (quadruple zeta from K on) with added diffuse functions, and with no counterpoise correction. Open shells are unrestricted, and so is a singlet where that lowers it. Each species has the spin that is lowest in ωB97M-V, which is the main method. ωB97M(2) is a double hybrid.", "CCSD(T)": "On restricted Hartree–Fock orbitals, in x2c-TZVPPall, plus MP2's change on going to x2c-QZVPPall with added diffuse functions. Hf to Hg instead have cc-pwCVTZ-PP and cc-pwCVQZ-PP, with core potentials. The valence is correlated, with any shells just under it, and the rest is frozen. It isn't extrapolated to a complete basis.", "thermal_terms": "An ideal gas at 1 bar, of rigid rotors with PBE0-D3(BJ)'s unscaled harmonic vibrations. The entropy of modes under about 100 cm⁻¹ is damped by Grimme's formula. Only one conformer counts, so entropies and free energies of floppy molecules are rough. All the methods share these terms, and the spin–orbit shift.", "charges_and_bond_orders": "Intrinsic charges and spin populations come from the DFT code's own form of intrinsic atomic orbitals, and bond orders are Wiberg–Mayer indices in similar orbitals.", "spin_orbit_coupling": "Only degenerate radicals' first-order lowering is counted, from their PBE0 orbitals, or for a free atom from the DFT code's built-in PBE atom."}, "check_against_measurements": "On 25 measured binding enthalpies of neutral ligands (mostly CO on transition metals, and amines and ethers on group 13), ωB97M-V is off by a mean of 13 kJ/mol (12%), and misses the marks that were set beforehand. Its changes between like molecules are 52% off, and 23 of the 27 clear ones have the right sign. The other methods' mean errors are PBE0-D3(BJ) 14% (a miss), r²SCAN-D4 17% (a miss), ωB97M(2) 27% (a miss), CCSD(T) 9.9% on 18. CCSD(T)'s leaves out 2 cases with a free Cu atom or opposed spins, withheld by a rule made after this check showed that such values can be far off.", "check_of_the_search": "Of 139 random reactions that were searched again, with 2.5 times the effort and other random starts, 0 of 263 species and 2 of 32 saddles came out over 4 kJ/mol lower. The largest fall in a barrier was 41 kJ/mol (13%). The reaction enthalpies moved by a mean of 0.1 kJ/mol (0.04%). That leaves out 1 whose repeat hadn't ended.", "products_less_reactants": {"enthalpy_at_298_K_kJ_per_mol": {"ωB97M-V": 62.3, "PBE0-D3(BJ)": 69.2, "r²SCAN-D4": 87.3, "ωB97M(2)": 112.3, "CCSD(T)": 85.5}, "agreement": "The 5 values agree on its sign. They span 50 kJ/mol, or 80% of ωB97M-V's.", "its_parts_kJ_per_mol": {"ωB97M-V electronic energy": 69.2, "spin–orbit shift": 0.0, "PBE0-D3(BJ) zero-point energy": -9.0, "heating to 298 K": 2.1}, "PBE0-D3(BJ)_entropy_at_298_K_J_per_mol_K": 146, "ωB97M-V_Gibbs_energy_at_1_bar_kJ_per_mol": {"298 K": 19, "500 K": -12, "700 K": -42}, "D3(BJ)_dispersion's_part_of_PBE0's_value_kJ_per_mol": 12.1}, "the_broken_bond_in_PBE0-D3(BJ)": {"ligand": "C2H4", "binds": "by 2 of its 2 possible donor atoms", "distances_Å": {"Ni–C": [2.13, 2.13]}, "sum_of_those_bonds'_orders": 0.51, "ligand's_intrinsic_charge_e": -0.13, "ligand's_Bader_charge_e": -0.02, "electronic_energy_to_part_the_unrelaxed_fragments_kJ_per_mol": 133, "their_relaxation_afterwards_kJ_per_mol": {"the rest": -39, "the ligand": -17}}, "ceilings_on_the_rate": {"method": "A rough ceiling, as no path was searched: the equilibrium constant, times the rate at which the two products would rejoin if every collision of hard spheres 5 Å across did so, and at most kT/h. A barrier to rejoining, a change of spin or the need to line up makes the real rate lower, perhaps by powers of ten. It's the forward rate alone, in the high-pressure limit, so a small molecule at a reactor's pressure can be far slower, and a surface far faster. The rates aren't checked against measurements, and an error of 10 kJ/mol changes one 8-fold at 300 °C. The methods share their entropies, whose error can be tenfold too, and isn't in the spread.", "200 °C": {"log10_of_the_rate_per_s": {"ωB97M-V": 10.8, "PBE0-D3(BJ)": 10.0, "r²SCAN-D4": 8.0, "ωB97M(2)": 5.2, "CCSD(T)": 8.2}, "spread_across_methods_in_powers_of_ten": 5.5, "in_ωB97M-V": {"set_by": "the products' parting", "ΔH_kJ_per_mol": 60, "log10_of_the_prefactor_of_exp(−ΔH/RT)_per_s": 17.4}}, "300 °C": {"log10_of_the_rate_per_s": {"ωB97M-V": 11.9, "PBE0-D3(BJ)": 11.3, "r²SCAN-D4": 9.7, "ωB97M(2)": 7.4, "CCSD(T)": 9.8}, "spread_across_methods_in_powers_of_ten": 4.5, "in_ωB97M-V": {"set_by": "the products' parting", "ΔH_kJ_per_mol": 59, "log10_of_the_prefactor_of_exp(−ΔH/RT)_per_s": 17.3}}, "400 °C": {"log10_of_the_rate_per_s": {"ωB97M-V": 12.8, "PBE0-D3(BJ)": 12.2, "r²SCAN-D4": 10.8, "ωB97M(2)": 8.9, "CCSD(T)": 11.0}, "spread_across_methods_in_powers_of_ten": 3.9, "in_ωB97M-V": {"set_by": "the products' parting", "ΔH_kJ_per_mol": 58, "log10_of_the_prefactor_of_exp(−ΔH/RT)_per_s": 17.2}}}, "species": [{"species": "Ni(C2H4)(CO)3", "name": "tricarbonyl(ethylene)nickel", "formula": "C5H4NiO3", "spin": "singlet", "starts_relaxed": {"by the learned potential": 24, "by DFT, until clearly higher": 1}, "in_PBE0-D3(BJ)": {"bonds_to_the_centre": [{"ligand": "C2H4", "count": 1, "binds": "by 2 of its 2 possible donor atoms", "distances_Å": {"Ni–C": [2.13, 2.13]}, "sum_of_those_bonds'_orders": 0.51, "ligand's_intrinsic_charge_e": -0.13}, {"ligand": "CO", "count": 2, "distances_Å": {"Ni–C": 1.781}, "bond_order": 0.66, "relaxed_force_constant_N_per_m": 240, "ligand's_intrinsic_charge_e": -0.19}, {"ligand": "CO", "count": 1, "distances_Å": {"Ni–C": 1.814}, "bond_order": 0.61, "relaxed_force_constant_N_per_m": 199, "ligand's_intrinsic_charge_e": -0.19}], "angles_degrees": {"C–Ni–C": [110, 111], "C–Ni–C2H4": [106, 110]}, "centre's_charge_e": {"intrinsic": 0.7, "Bader": 0.47}, "dipole_moment_D": 1.85, "highest_filled_level_eV": -7.04, "orbital_gap_eV": 6.06, "zero_point_energy_kJ_per_mol": 205.3, "entropy_at_298_K_J_per_mol_K": 430, "strongest_harmonic_infrared_bands_[cm⁻¹,km/mol]": [[284, 19], [415, 18], [473, 73], [2124, 2103], [2184, 282]], "atoms_Å": "Ni 0.000 0.000 0.000; C 2.083 -0.446 -0.017; C 1.693 -0.213 1.275; H 2.163 -1.453 -0.403; H 2.584 0.325 -0.588; H 1.454 -1.031 1.943; H 1.879 0.745 1.743; C -0.820 1.140 1.096; O -1.354 1.867 1.787; C 0.013 0.666 -1.653; O 0.010 1.089 -2.707; C -0.815 -1.620 0.033; O -1.357 -2.618 0.042"}}, {"species": "Ni(CO)3", "name": "tricarbonylnickel", "formula": "C3NiO3", "spin": "singlet", "starts_relaxed": {"by the learned potential": 16, "by DFT, until clearly higher": 3}, "in_PBE0-D3(BJ)": {"bonds_to_the_centre": [{"ligand": "CO", "count": 3, "distances_Å": {"Ni–C": 1.783}, "bond_order": 0.69, "relaxed_force_constant_N_per_m": 247, "ligand's_intrinsic_charge_e": -0.16}], "angles_degrees": {"C–Ni–C": [120]}, "centre's_charge_e": {"intrinsic": 0.48, "Bader": 0.46}, "dipole_moment_D": 0.0, "highest_filled_level_eV": -7.44, "orbital_gap_eV": 4.66, "zero_point_energy_kJ_per_mol": 62.2, "entropy_at_298_K_J_per_mol_K": 357, "strongest_harmonic_infrared_bands_[cm⁻¹,km/mol]": [[485, 182], [516, 21], [2128, 2682]], "atoms_Å": "Ni 0.000 0.000 0.000; C 0.819 -1.039 -1.196; O 1.339 -1.700 -1.957; C 0.043 1.773 -0.182; O 0.070 2.902 -0.297; C -0.860 -0.735 1.378; O -1.407 -1.203 2.255"}}, {"species": "C2H4", "name": "ethylene", "formula": "C2H4", "smiles": "C=C", "spin": "singlet"}], "run_times": ["search over shapes, conformers and spins, with the learned potential OrbMol-v2, 3 runs (6 to 13 atoms): 14 to 44 s each on 4 vCPUs (AMD EPYC, Intel Xeon).", "PBE0-D3(BJ) relaxations and vibrations, in the DFT code (13 atoms): 207 s on 8 vCPUs (AMD EPYC).", "single points in four functionals, with PBE0's charges and bond orders, in the DFT code (13 atoms): 79 s on 8 vCPUs (AMD EPYC).", "PBE0-D3(BJ) relaxations and vibrations, in the DFT code, 2 runs (6 to 7 atoms): 10 to 258 s each on 4 vCPUs (AMD EPYC).", "single points in four functionals, with PBE0's charges and bond orders, in the DFT code, 2 runs (6 to 7 atoms): 17 to 60 s each on 4 vCPUs (AMD EPYC).", "CCSD(T) in a triple-zeta basis, and MP2 in a quadruple-zeta one, in the DFT code (13 atoms): 342 s on 16 vCPUs (AMD EPYC).", "CCSD(T) in a triple-zeta basis, and MP2 in a quadruple-zeta one, in the DFT code (7 atoms): 88 s on 8 vCPUs (AMD EPYC).", "CCSD(T) in a triple-zeta basis, and MP2 in a quadruple-zeta one, in the DFT code (6 atoms): 5 s on 4 vCPUs (AMD EPYC).", "PBE0-D3(BJ) single points of the two unrelaxed fragments, in the DFT code (7 atoms): 15 s on 4 vCPUs (AMD EPYC)."]}